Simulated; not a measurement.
{"formula": "MgCd3Te4", "space_group": "Amm2", "property": "electronic permittivity and Born charges", "method": {"name": "HSE06 perturbation theory, with the ions held, on the structure from r²SCAN+rVV10", "program": "dft", "known_error": "In our tests of HSE06 on 19 crystals without moments, the electronic permittivity was typically 2% from the measured one, and at worst 35% too low."}, "notes": ["Those differ slightly, which adds to the error of any difference between the runs, and can by itself fail a check.", "The indices and the reflectance, at normal incidence, hold well below the gap and above the vibrations, and the polarisability is by Clausius and Mossotti's relation. A single permittivity is a mean over directions, and the single index and the reflectance follow from the mean electronic permittivity. The principal indices are listed lowest first, and the birefringence is their spread.", "Tensors have x along a and y in the plane of a and b, and a Born tensor is that of the atom at its site's listed position, with a row for each direction of the field. An element's sites are numbered in the structure's order.", "The structure's stability wasn't tested in HSE06.", "The values leave out spin–orbit coupling.", "The remaining notes are on the crystal's structure and ground state.", "The gap in r²SCAN+rVV10 is typically 20 to 30% too narrow, by our tests.", "With spin–orbit coupling a gap in r²SCAN+rVV10 is usually too narrow, so it needn't be nearer the real one than the gap without."], "caution": "Some of these results are doubtful; see the notes after them.", "values": {"electronic_permittivity": 6.43, "refractive_index": 2.54, "principal_refractive_indices": [2.534, 2.534, 2.54], "birefringence": 0.006, "reflectance_below_the_gap": 0.189, "electronic_polarisability_Å3_per_formula_unit": 42.2, "electronic_permittivity_tensor": [[6.45, 0, 0], [0, 6.42, 0], [0, 0, 6.42]], "born_charges_e": [{"site": "Mg", "mean": 1.95, "tensor": [[1.86, 0, 0], [0, 1.97, 0], [0, 0, 2.01]]}, {"site": "Cd1", "mean": 2.16, "tensor": [[2.2, 0, 0], [0, 2.08, 0], [0, 0, 2.21]]}, {"site": "Cd2", "mean": 2.18, "tensor": [[2.21, 0, 0], [0, 2.21, -0.09], [0, -0.08, 2.13]]}, {"site": "Te1", "mean": -2.04, "tensor": [[-1.94, 0, 0], [0, -2.13, 0], [0, 0, -2.05]]}, {"site": "Te2", "mean": -2.2, "tensor": [[-2.19, 0, 0], [0, -2.2, 0], [0, 0, -2.2]]}, {"site": "Te3", "mean": -2.12, "tensor": [[-2.17, 0, 0], [0, -2.07, -0.06], [0, -0.06, -2.12]]}]}, "structure": {"cell": {"a": 4.596, "b": 9.184, "c": 12.992}, "sites": [["Mg", "2a", 0, 0, 0], ["Cd", "2a", 0, 0, 0.498], ["Cd", "4e", 0.5, 0.2488, 0.249], ["Te", "2b", 0.5, 0, 0.1212], ["Te", "2b", 0.5, 0, 0.6239], ["Te", "4d", 0, 0.247, 0.8752]], "relaxed_in": "r²SCAN+rVV10", "starting_structure": "a calculated one, made by putting other elements into a structure from the Materials Project or the Crystallography Open Database and relaxing it with the learned potential PET-OMat"}, "ground_state": {"method": "r²SCAN+rVV10", "program": "dft", "energy_above_hull_meV_per_atom": 2, "magnetic_order": "none"}, "notes_on_the_results": {"notes": ["The field's k-mesh was a little too coarse. So HSE06's response is corrected by two thirds of the change that r²SCAN shows from that mesh to a converged one, since HSE06's electronic permittivity changed by about that share in our tests. Uncorrected, the mean electronic permittivity is 6.31."]}, "run_times": {"this_property": ["HSE06 single point (8 atoms, 16 k-points): 17 s on 16 vCPUs (AMD EPYC).", "HSE06 DFPT permittivity and Born charges with their ground state (8 atoms, 16 k-points): 8.0 min on 16 vCPUs (AMD EPYC).", "HSE06 DFPT permittivity and Born charges with their ground state (8 atoms, 54 k-points): 16 min on 32 vCPUs (AMD EPYC).", "r²SCAN DFPT permittivity and Born charges with their ground state (8 atoms, 16 k-points): 97 s on 4 vCPUs (AMD EPYC).", "r²SCAN DFPT permittivity and Born charges with their ground state (8 atoms, 54 k-points): 92 s on 16 vCPUs (AMD EPYC).", "r²SCAN DFPT permittivity and Born charges with their ground state (8 atoms, 54 k-points, 250-point k-mesh for the density and further k-points of its own for the field's response): 83 s on 16 vCPUs (AMD EPYC).", "Together these used 11 vCPU-hours."]}}